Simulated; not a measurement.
{"formula": "La3NiRh2InSn2", "space_group": "Amm2", "property": "band gap", "method": {"name": "HSE06, without phonons or spin–orbit coupling", "program": "dft", "known_error": "In our tests HSE06 closed several narrow gaps, of up to 0.3 eV, and an optical one of 0.75 eV. A zero can also be false where the real crystal has a lower symmetry."}, "values": {"band_gap_eV": 0.0, "band_gap_with_spin_orbit_eV": null}, "structure": {"cell": {"a": 4.174, "b": 12.989, "c": 7.541}, "sites": [["La", "2a", 0, 0, 0], ["La", "4d", 0, 0.2089, 0.3763], ["Ni", "2a", 0, 0, 0.594], ["Rh", "4e", 0.5, 0.1688, 0.0783], ["In", "2b", 0.5, 0, 0.3439], ["Sn", "4e", 0.5, 0.119, 0.7017]], "relaxed_in": "r²SCAN", "starting_structure": "a calculated one from the Open Quantum Materials Database"}, "ground_state": {"method": "r²SCAN", "program": "dft", "energy_above_hull_meV_per_atom": 2, "band_gap_eV": 0.0, "band_gap_with_spin_orbit_eV": 0.0, "magnetic_order": "none"}, "notes_on_the_results": {"notes": ["HSE06 with spin–orbit coupling wasn't run, since so plain a metal would have no gap with it either."]}, "run_times": {"this_property": ["HSE06 single point with band energies (9 atoms, 105 k-points, bands at 10 k-points): 53 s on 16 vCPUs (AMD EPYC)."]}}